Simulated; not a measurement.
{"defect": "a vacancy of Ge", "place": "8.4 Å into the Ge from interface 2, Ge(001) under GeO₂", "stack": "GeO₂ on Ge(001)", "series": ["the Ge vacancy in a stack of GeO₂ on Ge(001), by its depth at interface 2, Ge(001) under GeO₂"], "model": "The clean cell has 193 atoms and is 11.4 × 11.4 Å in the plane. It repeats 18 Å of Ge and 11 Å of amorphous GeO₂, with no vacuum. In the plane the Ge has r²SCAN's lattice constant (a = 5.677 Å). The film is one small, fully bonded network of about 3.6 g/cm³, which stands in for the glass. The channel's atoms with one, two and three bonds to O number 4, 4 and 0 at interface 1, and 1, 4 and 3 at interface 2. The cell is one of 48 networks that were annealed by switching bonds under a model of springs, with six H atoms on chosen sorts of site. The learned potential PET-MAD relaxed the lowest, and r²SCAN chose among eight for a low energy, a clean gap, a small field in the channel and a usual density. The cell was aged until 47 anneals and pushes with PET-MAD proposed nothing that r²SCAN put 0.01 eV lower. r²SCAN then relaxed its atoms and its period. A real interface has many local structures, and this is only one.", "method": "Plane-wave PAW DFT in our DFT code, with waves that fade out about a cutoff of 510 eV and end at 561, the one k-point (¼, ¼, ¼) and 0.01 eV of Gaussian smearing. The meta-GGA r²SCAN and the screened hybrid HSE06 each relaxed all the atoms, at a fixed lattice. The learned potential PET-MAD, which knows no charge, relaxed 62 starts near this site and proposed 24 forms. Rough neutral single points, and then the relaxed states' orbitals, suggested which charges could be stable with the Fermi level between about -0.2 and 1.1 eV on HSE06's scale below. No charge past ±4 was tried, nor past ±2 in a cell that differs from the clean one only by an O atom or an added H. r²SCAN relaxed the likeliest forms, and some that were built by rule, with the charge +4, +3, +2, +1, 0, −1, −2, −3 or −4. In each charge that it held, it also relaxed any new form among the lowest two that another learned potential found from those forms and 32 or more distortions. That search had two rounds, whose starts and forms are counted together, repeats included. The second had more and other distortions, and handed up to twice as many forms to r²SCAN. HSE06 relaxed the lowest of them and further starts, with the charge +2, +1, 0, −1, −2, −3 or −4. Each charge's lowest state was then solved again, in every functional, with a free spin and a search for lower electronic states. A charge counts only if it stays at the defect. Its periodic images are removed by this study's own solution of Komsa and Pasquarello's model, with a Gaussian charge and a fitted dipole between layers of calculated permittivity, lined up at the far atoms. As a check, HSE06 relaxed each state again in a cell of twice the area, without that search. A layer's band edges are calculated apart, in the same functional on a k-mesh, and lined up by the potential at its inner atoms. They are the bulk material's, and lack a thin layer's confinement, though a monolayer's are those of the lone sheet. A crystal's have r²SCAN's shift from spin–orbit coupling, which nothing else has, and a glass's lie in the tails of its bands. No energy has vibrations or temperature.", "known_errors": "Against 10 measured levels of dangling bonds at Si and SiC under SiO₂, HSE06 was 0.58 eV off on average (28% of the gap). That failed our check, as it did no better between like cases than predicting no change. On Si its +1/0 levels were on average 0.31 eV too low (28%), and its 0/−1 levels 0.13 eV too high (12%). On SiC those of a C adatom over a second-layer C, which may not be the measured centre, were 2.01 eV too high (62%). Against 46 measured levels of main-group defects in bulk crystals, placed in the middle of such stacks' channels, HSE06 gave a value for 43, and was 0.13 eV off on average (7% of the gap). That missed our marks, but beat predicting no change between like cases. Against 24 measured levels of transition metals placed likewise, HSE06 was 0.18 eV off on average (13% of the gap). That passed our check. Against 9 measured levels in insulators, which are less surely assigned, HSE06 gave a value for 7, and was 0.54 eV off on average (8% of the insulator's calculated gap), mostly too low. That missed our marks, but beat predicting no change between like cases. Against 36 measured valence offsets at insulators, HSE06 was 0.73 eV off on average (36% of their size), mostly too low. That missed our marks, but beat predicting no change between like cases. HSE06's isotropic hyperfine couplings were a median of 22% from 9 measured ones. That missed our marks, but beat predicting no change between like cases. This stack's HSE06 barrier for holes from Ge into amorphous GeO₂, as a mean over its interfaces, is 0.64 eV (16%) under the median of 3 laboratories' measurements, which span 0.9 eV. A 4×4 k-mesh moved r²SCAN's formation energies of seven defects by up to 0.03 eV (about 1%) in a stack on Si that is 12 Å wide, and a Si vacancy's by 0.18 eV (about 5%) in one of 11 Å. The search for forms had one round unless the method says two, and it can miss a lower one, above all in a glass. After one round, a harder search put some charge over 0.1 eV lower in r²SCAN in 18 of 70 random defects, by 0.55 eV on average (19% of those formation energies) and up to 1.3. After two, a third round did so in 8 of 50 others, by 0.47 eV on average (23% of those formation energies) and up to 1.0. A state with fewer than two unpaired electrons had our DFT code's light search for lower electronic states, and its standard one lowered none of 180 such states. In 139 defects, VASP's r²SCAN levels on the same structures differed by 0.02 eV on average (0.8% of the first layer's HSE06 gap).", "notes": ["A cell of twice the area moves HSE06's energy of charge +1 by +0.17 eV, −1 by +0.18 eV, −2 by +0.28 eV and −3 by +0.19 eV, so the values aren't converged to better than that.", "At a level outside the gap of Ge, one of the two charges would in time give its carrier to those bands. It stays at the defect here, since this thin cell's gap is wider or its own atoms hold it."], "conventions": "Edges, levels and orbitals count from each functional's own valence edge of Ge, where that layer comes nearest to the defect. A formation energy has the Fermi level there, and exchanges atoms with Ge. A solid element has its r²SCAN structure, a dense k-mesh, and no spin unless it's Cr, Mn, Fe, Co or Ni. Atoms keep their numbers in the clean stack. The near atoms' places count from the defect's centre, with z across the layers. Each is at its periodic image nearest that, so a bond may cross the cell's edge. An IAO charge is an atom's charge in our DFT code's intrinsic atomic orbitals. A distortion includes any shift of whole layers against each other, which so small a cell can exaggerate.", "the_site_in_the_clean_stack_in_HSE06": {"atoms": [{"atom": "Ge48", "bonds_angstrom": ["Ge 2.447", "Ge 2.448", "Ge 2.454", "Ge 2.456"], "bond_angles_degrees": [108.1, 108.9, 109.2, 109.4, 110.1, 111.1], "iao_charge": 0.0}], "distances_between_its_neighbours_angstrom": [3.97, 3.99, 4.0, 4.01, 4.01, 4.04]}, "band_edges_eV": {"HSE06": {"Ge": {"valence": 0.0, "conduction": 0.67}, "amorphous GeO₂": {"valence": -3.2, "conduction": 1.99}}, "HISS": {"Ge": {"valence": 0.0, "conduction": 0.93}, "amorphous GeO₂": {"valence": -3.7, "conduction": 2.59}}, "TASK": {"Ge": {"valence": 0.0, "conduction": 0.73}, "amorphous GeO₂": {"valence": -2.8, "conduction": 2.43}}, "r²SCAN": {"Ge": {"valence": 0.0, "conduction": 0.26}, "amorphous GeO₂": {"valence": -2.51, "conduction": 1.43}}, "G₀W₀ from HSE06, in the bulk crystal, on HSE06's scale, with no like correction to the defect's levels": {"known_error": "G₀W₀'s edges aren't shown to be better than the hybrids'.", "Ge": {"valence": -0.51, "conduction": 0.27}}}, "lowest held charges as the Fermi level rises through the gap of Ge": {"HSE06": ["0", "−1", "−2", "−3"], "HISS": ["0", "−1", "−2", "−3"], "TASK": ["−1", "−2", "−3"], "r²SCAN": ["−2"]}, "charge_transition_levels": [{"charges": "+1/0", "eV": {"HSE06": -0.34, "HISS": -0.05, "TASK": -0.41, "r²SCAN": -0.46}, "against Ge": {"under the valence edge": ["HSE06", "HISS", "TASK", "r²SCAN"]}, "in_HSE06": {"both_charges_can_be_the_lowest": true, "from the edges of Ge, eV": {"over_valence": -0.34, "under_conduction": 1.0}, "from the edges of amorphous GeO₂, eV": {"over_valence": 2.86, "under_conduction": 2.32}, "at the fixed atoms of charge +1": {"vertical_level_eV": -0.2, "relaxation_energy_eV": 0.14}, "eV in a cell of twice the area": -0.37}}, {"charges": "0/−1", "eV": {"HSE06": 0.03, "HISS": 0.21, "TASK": -0.03, "r²SCAN": -0.14}, "against Ge": {"in the gap": ["HSE06", "HISS"], "under the valence edge": ["TASK", "r²SCAN"]}, "in_HSE06": {"both_charges_can_be_the_lowest": true, "from the edges of Ge, eV": {"over_valence": 0.03, "under_conduction": 0.64}, "from the edges of amorphous GeO₂, eV": {"over_valence": 3.23, "under_conduction": 1.96}, "at the fixed atoms of charge 0": {"vertical_level_eV": 0.12, "relaxation_energy_eV": 0.09}, "at the fixed atoms of charge −1": {"vertical_level_eV": -0.07, "relaxation_energy_eV": 0.1}, "eV in a cell of twice the area": 0.07}}, {"charges": "−1/−2", "eV": {"HSE06": 0.17, "HISS": 0.44, "TASK": 0.18, "r²SCAN": 0.0}, "against Ge": {"in the gap": ["HSE06", "HISS", "TASK", "r²SCAN"]}, "in_HSE06": {"both_charges_can_be_the_lowest": true, "from the edges of Ge, eV": {"over_valence": 0.17, "under_conduction": 0.49}, "from the edges of amorphous GeO₂, eV": {"over_valence": 3.37, "under_conduction": 1.82}, "at the fixed atoms of charge −1": {"vertical_level_eV": 0.31, "relaxation_energy_eV": 0.14}, "at the fixed atoms of charge −2": {"vertical_level_eV": 0.04, "relaxation_energy_eV": 0.13}, "eV in a cell of twice the area": 0.27}}, {"charges": "−2/−3", "eV": {"HSE06": 0.64, "HISS": 0.79, "TASK": 0.59, "r²SCAN": 0.48}, "against Ge": {"in the gap": ["HSE06", "HISS", "TASK"], "over the conduction edge": ["r²SCAN"]}, "in_HSE06": {"both_charges_can_be_the_lowest": true, "from the edges of Ge, eV": {"over_valence": 0.64, "under_conduction": 0.03}, "from the edges of amorphous GeO₂, eV": {"over_valence": 3.84, "under_conduction": 1.35}, "at the fixed atoms of charge −2": {"vertical_level_eV": 0.73, "relaxation_energy_eV": 0.09}, "at the fixed atoms of charge −3": {"vertical_level_eV": 0.58, "relaxation_energy_eV": 0.06}, "eV in a cell of twice the area": 0.55}}, {"charges": "−3/−4", "eV": {"HSE06": 0.91, "HISS": 1.15, "TASK": 0.91, "r²SCAN": 0.72}, "against Ge": {"over the conduction edge": ["HSE06", "HISS", "TASK", "r²SCAN"]}, "in_HSE06": {"both_charges_can_be_the_lowest": true, "from the edges of Ge, eV": {"over_valence": 0.91, "under_conduction": -0.24}, "from the edges of amorphous GeO₂, eV": {"over_valence": 4.11, "under_conduction": 1.08}, "at the fixed atoms of charge −3": {"vertical_level_eV": 1.04, "relaxation_energy_eV": 0.13}, "at the fixed atoms of charge −4": {"vertical_level_eV": 0.84, "relaxation_energy_eV": 0.07}, "eV in a cell of twice the area": 0.7}}], "U = E(q+1) + E(q−1) − 2E(q), in eV, by q": {"0": {"HSE06": 0.36, "HISS": 0.26, "TASK": 0.38, "r²SCAN": 0.32}, "−1": {"HSE06": 0.14, "HISS": 0.23, "TASK": 0.2, "r²SCAN": 0.14}, "−2": {"HSE06": 0.47, "HISS": 0.36, "TASK": 0.41, "r²SCAN": 0.48}, "−3": {"HSE06": 0.27, "HISS": 0.36, "TASK": 0.32, "r²SCAN": 0.24}}, "charge_states": [{"charge": "+1", "formation_energy_eV": {"HSE06": 3.48, "HISS": 3.92, "r²SCAN": 3.36}, "in_HSE06": {"net_spin_moment_mu_B": 1, "atoms": [{"atom": "Ge53", "bonds_angstrom": {"Ge45": 2.463, "Ge62": 2.499, "Ge63": 2.504}, "bond_angles_degrees": [102.4, 105.0, 105.6], "iao_charge": -0.02, "iao_charge_in_the_clean_stack": 0.0}, {"atom": "Ge39", "bonds_angstrom": {"Ge31": 2.483, "Ge47": 2.484, "Ge32": 2.514}, "bond_angles_degrees": [104.8, 106.1, 106.7], "iao_charge": 0.01, "iao_charge_in_the_clean_stack": 0.0}, {"atom": "Ge56", "bonds_angstrom": {"Ge43": 2.46, "Ge64": 2.493, "Ge59": 2.502}, "bond_angles_degrees": [104.2, 105.3, 107.1], "iao_charge": -0.02, "iao_charge_in_the_clean_stack": 0.0}, {"atom": "Ge38", "bonds_angstrom": {"Ge27": 2.458, "Ge41": 2.462, "Ge30": 2.469}, "bond_angles_degrees": [107.0, 108.8, 109.7], "iao_charge": 0.03, "iao_charge_in_the_clean_stack": 0.0}], "distances_across_the_defect_angstrom": {"Ge53–Ge39": 3.55, "Ge39–Ge56": 3.58, "Ge53–Ge38": 3.69, "Ge53–Ge56": 3.71, "Ge56–Ge38": 3.8, "Ge39–Ge38": 3.85}, "largest_move_of_a_host_atom_angstrom": {"within 5 Å": 0.27, "beyond": 0.12}, "hirshfeld_spins": {"Ge56": 0.29, "Ge53": 0.21, "Ge43": 0.05, "Ge45": 0.05}, "hyperfine_couplings_MHz": [{"atom": "Ge56", "isotope": "Ge-73", "isotropic": -139.4, "principal_values": [-167.5, -125.8, -124.8]}, {"atom": "Ge53", "isotope": "Ge-73", "isotropic": -112.8, "principal_values": [-133.1, -103.3, -101.9]}, {"atom": "Ge45", "isotope": "Ge-73", "isotropic": -20.6, "principal_values": [-24.8, -18.9, -18.0]}, {"atom": "Ge39", "isotope": "Ge-73", "isotropic": 14.4, "principal_values": [11.3, 11.4, 20.6]}], "localised_orbitals": [{"eV": -0.72, "spin": "up", "filling": 1.0, "share_on_the_near_atoms": 0.48, "largest_shares": {"Ge56": 0.15, "Ge53": 0.12, "Ge43": 0.04, "Ge45": 0.04}}, {"eV": -0.15, "spin": "up", "filling": 0.0, "share_on_the_near_atoms": 0.6, "largest_shares": {"Ge53": 0.11, "Ge38": 0.1, "Ge39": 0.1, "Ge56": 0.07}}, {"eV": -0.11, "spin": "down", "filling": 0.0, "share_on_the_near_atoms": 0.58, "largest_shares": {"Ge53": 0.19, "Ge56": 0.14, "Ge45": 0.05, "Ge43": 0.04}}, {"eV": 0.06, "spin": "down", "filling": 0.0, "share_on_the_near_atoms": 0.59, "largest_shares": {"Ge38": 0.15, "Ge56": 0.11, "Ge53": 0.09, "Ge64": 0.04}}], "included_correction_for_periodic_images_eV": 0.02, "near_atoms_angstrom": {"Ge39": [-1.29, 1.32, -1.19], "Ge53": [-1.31, -1.29, 1.22], "Ge56": [1.29, 1.36, 1.29], "Ge38": [1.39, -1.43, -1.29], "Ge31": [-2.8, -0.04, -2.61], "Ge62": [0.04, -2.72, 2.76], "Ge27": [2.84, 0.01, -2.65], "Ge32": [0.02, 2.81, -2.74], "Ge59": [2.76, 0.0, 2.8], "Ge63": [-2.77, -0.02, 2.81], "Ge47": [-2.81, 2.82, 0.08], "Ge30": [0.03, -2.88, -2.76], "Ge64": [-0.02, 2.8, 2.85], "Ge43": [2.82, 2.83, 0.05], "Ge45": [-2.81, -2.85, 0.05], "Ge41": [2.86, -2.85, 0.08], "Ge21": [-1.41, -1.42, -4.07]}}, "change of HSE06's formation energy in a cell of twice the area, eV": 0.17}, {"charge": "0", "formation_energy_eV": {"HSE06": 3.15, "HISS": 3.86, "r²SCAN": 2.9}, "in_HSE06": {"net_spin_moment_mu_B": 0, "atoms": [{"atom": "Ge53", "bonds_angstrom": {"Ge45": 2.46, "Ge62": 2.53, "Ge63": 2.562}, "bond_angles_degrees": [95.9, 100.1, 100.2], "iao_charge": -0.11, "iao_charge_in_the_clean_stack": 0.0}, {"atom": "Ge39", "bonds_angstrom": {"Ge47": 2.499, "Ge32": 2.526, "Ge31": 2.532}, "bond_angles_degrees": [101.1, 103.4, 105.1], "iao_charge": 0.04, "iao_charge_in_the_clean_stack": 0.0}, {"atom": "Ge56", "bonds_angstrom": {"Ge43": 2.464, "Ge64": 2.53, "Ge59": 2.58}, "bond_angles_degrees": [96.9, 99.2, 102.4], "iao_charge": -0.1, "iao_charge_in_the_clean_stack": 0.0}, {"atom": "Ge38", "bonds_angstrom": {"Ge41": 2.467, "Ge30": 2.473, "Ge27": 2.48}, "bond_angles_degrees": [105.3, 108.0, 108.1], "iao_charge": 0.04, "iao_charge_in_the_clean_stack": 0.0}], "distances_across_the_defect_angstrom": {"Ge39–Ge56": 3.16, "Ge53–Ge39": 3.32, "Ge53–Ge38": 3.41, "Ge53–Ge56": 3.48, "Ge56–Ge38": 3.58, "Ge39–Ge38": 3.74}, "largest_move_of_a_host_atom_angstrom": {"within 5 Å": 0.47, "beyond": 0.13}, "localised_orbitals": [{"eV": 0.14, "spin": "both", "filling": 0.0, "share_on_the_near_atoms": 0.58, "largest_shares": {"Ge38": 0.13, "Ge53": 0.09, "Ge56": 0.07, "Ge39": 0.05}}, {"eV": 0.31, "spin": "both", "filling": 0.0, "share_on_the_near_atoms": 0.52, "largest_shares": {"Ge39": 0.14, "Ge38": 0.09, "Ge47": 0.04, "Ge59": 0.04}}], "included_correction_for_periodic_images_eV": 0.0, "near_atoms_angstrom": {"Ge53": [-1.22, -1.23, 1.04], "Ge56": [1.15, 1.31, 1.07], "Ge39": [-1.18, 1.33, -1.06], "Ge38": [1.34, -1.43, -1.22], "Ge31": [-2.74, -0.02, -2.54], "Ge59": [2.68, 0.04, 2.71], "Ge62": [-0.02, -2.7, 2.71], "Ge27": [2.82, 0.0, -2.6], "Ge63": [-2.72, -0.06, 2.75], "Ge32": [0.03, 2.82, -2.71], "Ge64": [0.02, 2.78, 2.8], "Ge30": [0.03, -2.88, -2.73], "Ge47": [-2.81, 2.83, 0.1], "Ge43": [2.81, 2.84, 0.09], "Ge45": [-2.82, -2.86, 0.1], "Ge41": [2.86, -2.86, 0.09], "Ge21": [-1.4, -1.41, -4.04]}}, "change of HSE06's formation energy in a cell of twice the area, eV": 0.14, "higher_forms_without_the_electronic_search": {"HSE06": [{"eV_higher": 0.08, "net_spin_moment_mu_B": 2}], "r²SCAN": [{"eV_higher": 0.08, "net_spin_moment_mu_B": 2}, {"eV_higher": 0.21, "net_spin_moment_mu_B": 0}]}}, {"charge": "−1", "formation_energy_eV": {"HSE06": 3.17, "HISS": 4.07, "r²SCAN": 2.76}, "in_HSE06": {"net_spin_moment_mu_B": 1, "atoms": [{"atom": "Ge53", "bonds_angstrom": {"Ge45": 2.498, "Ge62": 2.539, "Ge63": 2.544}, "bond_angles_degrees": [96.0, 97.1, 98.0], "iao_charge": -0.12, "iao_charge_in_the_clean_stack": 0.0}, {"atom": "Ge39", "bonds_angstrom": {"Ge31": 2.497, "Ge47": 2.504, "Ge32": 2.514}, "bond_angles_degrees": [102.5, 104.8, 106.1], "iao_charge": 0.04, "iao_charge_in_the_clean_stack": 0.0}, {"atom": "Ge56", "bonds_angstrom": {"Ge43": 2.502, "Ge64": 2.537, "Ge59": 2.563}, "bond_angles_degrees": [96.5, 96.5, 98.6], "iao_charge": -0.14, "iao_charge_in_the_clean_stack": 0.0}, {"atom": "Ge38", "bonds_angstrom": {"Ge27": 2.473, "Ge30": 2.474, "Ge41": 2.489}, "bond_angles_degrees": [103.2, 105.5, 108.1], "iao_charge": -0.01, "iao_charge_in_the_clean_stack": 0.0}], "distances_across_the_defect_angstrom": {"Ge39–Ge56": 3.25, "Ge53–Ge56": 3.26, "Ge53–Ge39": 3.31, "Ge53–Ge38": 3.4, "Ge56–Ge38": 3.48, "Ge39–Ge38": 3.66}, "largest_move_of_a_host_atom_angstrom": {"within 5 Å": 0.5, "beyond": 0.09}, "hirshfeld_spins": {"Ge38": 0.18, "Ge53": 0.11, "Ge39": 0.1, "Ge56": 0.06}, "hyperfine_couplings_MHz": [{"atom": "Ge53", "isotope": "Ge-73", "isotropic": -134.9, "principal_values": [-143.8, -131.5, -129.4]}, {"atom": "Ge38", "isotope": "Ge-73", "isotropic": -111.5, "principal_values": [-129.5, -102.8, -102.2]}, {"atom": "Ge39", "isotope": "Ge-73", "isotropic": -84.0, "principal_values": [-91.7, -80.6, -79.7]}, {"atom": "Ge56", "isotope": "Ge-73", "isotropic": -64.9, "principal_values": [-69.7, -63.2, -61.8]}], "localised_orbitals": [{"eV": -0.3, "spin": "up", "filling": 1.0, "share_on_the_near_atoms": 0.47, "largest_shares": {"Ge53": 0.12, "Ge56": 0.11, "Ge45": 0.05, "Ge43": 0.05}}, {"eV": -0.2, "spin": "down", "filling": 1.0, "share_on_the_near_atoms": 0.51, "largest_shares": {"Ge56": 0.14, "Ge53": 0.11, "Ge43": 0.05, "Ge45": 0.05}}, {"eV": -0.07, "spin": "up", "filling": 1.0, "share_on_the_near_atoms": 0.55, "largest_shares": {"Ge38": 0.09, "Ge53": 0.08, "Ge39": 0.07, "Ge56": 0.07}}, {"eV": 0.34, "spin": "down", "filling": 0.0, "share_on_the_near_atoms": 0.58, "largest_shares": {"Ge53": 0.1, "Ge39": 0.09, "Ge38": 0.09, "Ge56": 0.06}}, {"eV": 0.42, "spin": "up", "filling": 0.0, "share_on_the_near_atoms": 0.49, "largest_shares": {"Ge39": 0.14, "Ge38": 0.09, "Ge47": 0.04, "Ge41": 0.04}}, {"eV": 0.62, "spin": "down", "filling": 0.0, "share_on_the_near_atoms": 0.55, "largest_shares": {"Ge38": 0.16, "Ge39": 0.13, "Ge41": 0.05, "Ge47": 0.05}}], "included_correction_for_periodic_images_eV": 0.05, "near_atoms_angstrom": {"Ge53": [-1.17, -1.13, 1.08], "Ge56": [1.1, 1.2, 1.11], "Ge39": [-1.22, 1.3, -1.16], "Ge38": [1.29, -1.36, -1.24], "Ge31": [-2.78, -0.04, -2.58], "Ge62": [-0.02, -2.69, 2.72], "Ge59": [2.71, 0.05, 2.74], "Ge27": [2.84, -0.01, -2.63], "Ge63": [-2.74, -0.07, 2.78], "Ge32": [0.02, 2.82, -2.73], "Ge43": [2.77, 2.78, 0.13], "Ge64": [0.04, 2.76, 2.8], "Ge45": [-2.77, -2.81, 0.14], "Ge47": [-2.79, 2.8, 0.09], "Ge30": [0.05, -2.88, -2.75], "Ge41": [2.83, -2.82, 0.06], "Ge21": [-1.41, -1.43, -4.04]}}, "change of HSE06's formation energy in a cell of twice the area, eV": 0.18}, {"charge": "−2", "formation_energy_eV": {"HSE06": 3.35, "HISS": 4.51, "r²SCAN": 2.76}, "in_HSE06": {"net_spin_moment_mu_B": 0, "atoms": [{"atom": "Ge53", "bonds_angstrom": {"Ge62": 2.525, "Ge63": 2.532, "Ge45": 2.543}, "bond_angles_degrees": [94.6, 95.1, 96.0], "iao_charge": -0.15, "iao_charge_in_the_clean_stack": 0.0}, {"atom": "Ge39", "bonds_angstrom": {"Ge31": 2.486, "Ge32": 2.495, "Ge47": 2.548}, "bond_angles_degrees": [99.6, 102.5, 107.1], "iao_charge": 0.0, "iao_charge_in_the_clean_stack": 0.0}, {"atom": "Ge56", "bonds_angstrom": {"Ge64": 2.537, "Ge59": 2.548, "Ge43": 2.548}, "bond_angles_degrees": [94.9, 96.2, 96.8], "iao_charge": -0.14, "iao_charge_in_the_clean_stack": 0.0}, {"atom": "Ge38", "bonds_angstrom": {"Ge27": 2.469, "Ge30": 2.479, "Ge41": 2.539}, "bond_angles_degrees": [100.5, 101.8, 107.5], "iao_charge": -0.03, "iao_charge_in_the_clean_stack": 0.0}], "distances_across_the_defect_angstrom": {"Ge53–Ge56": 3.05, "Ge39–Ge56": 3.26, "Ge53–Ge39": 3.32, "Ge53–Ge38": 3.35, "Ge56–Ge38": 3.4, "Ge39–Ge38": 3.42}, "largest_move_of_a_host_atom_angstrom": {"within 5 Å": 0.54, "beyond": 0.07}, "localised_orbitals": [{"eV": -0.01, "spin": "both", "filling": 1.0, "share_on_the_near_atoms": 0.51, "largest_shares": {"Ge56": 0.14, "Ge53": 0.1, "Ge45": 0.06, "Ge43": 0.05}}, {"eV": 0.06, "spin": "both", "filling": 1.0, "share_on_the_near_atoms": 0.54, "largest_shares": {"Ge53": 0.1, "Ge39": 0.08, "Ge38": 0.07, "Ge56": 0.04}}, {"eV": 0.74, "spin": "both", "filling": 0.0, "share_on_the_near_atoms": 0.53, "largest_shares": {"Ge39": 0.14, "Ge38": 0.13, "Ge47": 0.05, "Ge41": 0.05}}], "included_correction_for_periodic_images_eV": 0.17, "near_atoms_angstrom": {"Ge53": [-1.09, -1.06, 1.15], "Ge56": [1.05, 1.11, 1.17], "Ge39": [-1.14, 1.24, -1.25], "Ge38": [1.21, -1.24, -1.27], "Ge31": [-2.8, -0.02, -2.62], "Ge62": [-0.03, -2.7, 2.75], "Ge43": [2.72, 2.74, 0.15], "Ge47": [-2.73, 2.75, 0.06], "Ge45": [-2.72, -2.75, 0.17], "Ge59": [2.72, 0.05, 2.77], "Ge27": [2.84, -0.01, -2.66], "Ge41": [2.77, -2.76, 0.04], "Ge63": [-2.74, -0.09, 2.81], "Ge64": [0.04, 2.75, 2.82], "Ge32": [0.0, 2.85, -2.77], "Ge30": [0.06, -2.86, -2.76], "Ge21": [-1.42, -1.43, -4.06]}}, "change of HSE06's formation energy in a cell of twice the area, eV": 0.28}, {"charge": "−3", "formation_energy_eV": {"HSE06": 3.98, "HISS": 5.3, "r²SCAN": 3.24}, "in_HSE06": {"net_spin_moment_mu_B": 1, "atoms": [{"atom": "Ge53", "bonds_angstrom": {"Ge62": 2.526, "Ge63": 2.534, "Ge45": 2.552}, "bond_angles_degrees": [94.2, 94.5, 96.3], "iao_charge": -0.12, "iao_charge_in_the_clean_stack": 0.0}, {"atom": "Ge39", "bonds_angstrom": {"Ge31": 2.494, "Ge32": 2.506, "Ge47": 2.516}, "bond_angles_degrees": [99.0, 101.6, 104.2], "iao_charge": -0.06, "iao_charge_in_the_clean_stack": 0.0}, {"atom": "Ge56", "bonds_angstrom": {"Ge64": 2.54, "Ge59": 2.542, "Ge43": 2.555}, "bond_angles_degrees": [94.8, 95.7, 97.3], "iao_charge": -0.11, "iao_charge_in_the_clean_stack": 0.0}, {"atom": "Ge38", "bonds_angstrom": {"Ge27": 2.486, "Ge30": 2.493, "Ge41": 2.509}, "bond_angles_degrees": [99.3, 100.8, 103.8], "iao_charge": -0.08, "iao_charge_in_the_clean_stack": 0.0}], "distances_across_the_defect_angstrom": {"Ge53–Ge56": 3.01, "Ge39–Ge56": 3.22, "Ge53–Ge39": 3.25, "Ge53–Ge38": 3.26, "Ge56–Ge38": 3.31, "Ge39–Ge38": 3.45}, "largest_move_of_a_host_atom_angstrom": {"within 5 Å": 0.57, "beyond": 0.08}, "hirshfeld_spins": {"Ge39": 0.17, "Ge38": 0.15, "Ge47": 0.06, "Ge41": 0.06}, "hyperfine_couplings_MHz": [{"atom": "Ge39", "isotope": "Ge-73", "isotropic": -144.0, "principal_values": [-160.6, -136.2, -135.1]}, {"atom": "Ge38", "isotope": "Ge-73", "isotropic": -120.9, "principal_values": [-135.9, -114.0, -112.9]}, {"atom": "Ge41", "isotope": "Ge-73", "isotropic": -7.8, "principal_values": [-15.7, -4.1, -3.7]}, {"atom": "Ge47", "isotope": "Ge-73", "isotropic": -7.8, "principal_values": [-15.6, -4.1, -3.6]}], "localised_orbitals": [{"eV": 0.19, "spin": "down", "filling": 1.0, "share_on_the_near_atoms": 0.51, "largest_shares": {"Ge56": 0.13, "Ge53": 0.11, "Ge45": 0.06, "Ge43": 0.06}}, {"eV": 0.23, "spin": "up", "filling": 1.0, "share_on_the_near_atoms": 0.54, "largest_shares": {"Ge53": 0.11, "Ge39": 0.07, "Ge38": 0.07, "Ge63": 0.05}}, {"eV": 0.36, "spin": "down", "filling": 1.0, "share_on_the_near_atoms": 0.56, "largest_shares": {"Ge38": 0.09, "Ge39": 0.08, "Ge53": 0.08, "Ge56": 0.05}}, {"eV": 0.6, "spin": "up", "filling": 1.0, "share_on_the_near_atoms": 0.48, "largest_shares": {"Ge39": 0.11, "Ge38": 0.1, "Ge41": 0.04, "Ge47": 0.04}}, {"eV": 1.03, "spin": "down", "filling": 0.0, "share_on_the_near_atoms": 0.55, "largest_shares": {"Ge39": 0.14, "Ge38": 0.13, "Ge47": 0.06, "Ge41": 0.06}}], "included_correction_for_periodic_images_eV": 0.37, "near_atoms_angstrom": {"Ge53": [-1.08, -1.05, 1.13], "Ge56": [1.05, 1.08, 1.16], "Ge39": [-1.16, 1.24, -1.17], "Ge38": [1.21, -1.25, -1.18], "Ge31": [-2.79, 0.01, -2.6], "Ge62": [-0.02, -2.7, 2.73], "Ge43": [2.71, 2.72, 0.14], "Ge27": [2.82, -0.05, -2.63], "Ge45": [-2.71, -2.75, 0.16], "Ge59": [2.73, 0.04, 2.76], "Ge63": [-2.74, -0.09, 2.79], "Ge47": [-2.76, 2.77, 0.02], "Ge64": [0.03, 2.74, 2.8], "Ge30": [0.09, -2.85, -2.73], "Ge32": [-0.04, 2.83, -2.75], "Ge41": [2.8, -2.79, 0.01], "Ge21": [-1.41, -1.42, -4.02]}}, "change of HSE06's formation energy in a cell of twice the area, eV": 0.19}, {"charge": "−4", "formation_energy_eV": {"HSE06": 4.89, "HISS": 6.45, "r²SCAN": 3.96}, "in_HSE06": {"net_spin_moment_mu_B": 0, "atoms": [{"atom": "Ge53", "bonds_angstrom": {"Ge62": 2.529, "Ge63": 2.54, "Ge45": 2.56}, "bond_angles_degrees": [93.8, 93.8, 96.4], "iao_charge": -0.09, "iao_charge_in_the_clean_stack": 0.0}, {"atom": "Ge39", "bonds_angstrom": {"Ge47": 2.487, "Ge31": 2.509, "Ge32": 2.524}, "bond_angles_degrees": [97.2, 99.7, 100.3], "iao_charge": -0.12, "iao_charge_in_the_clean_stack": 0.0}, {"atom": "Ge56", "bonds_angstrom": {"Ge59": 2.546, "Ge64": 2.55, "Ge43": 2.565}, "bond_angles_degrees": [94.4, 94.9, 97.2], "iao_charge": -0.08, "iao_charge_in_the_clean_stack": 0.0}, {"atom": "Ge38", "bonds_angstrom": {"Ge41": 2.482, "Ge27": 2.507, "Ge30": 2.514}, "bond_angles_degrees": [97.6, 99.2, 99.7], "iao_charge": -0.13, "iao_charge_in_the_clean_stack": 0.0}], "distances_across_the_defect_angstrom": {"Ge53–Ge56": 2.96, "Ge39–Ge56": 3.12, "Ge53–Ge38": 3.14, "Ge53–Ge39": 3.16, "Ge56–Ge38": 3.19, "Ge39–Ge38": 3.43}, "largest_move_of_a_host_atom_angstrom": {"within 5 Å": 0.6, "beyond": 0.1}, "localised_orbitals": [{"eV": 0.36, "spin": "both", "filling": 1.0, "share_on_the_near_atoms": 0.5, "largest_shares": {"Ge56": 0.13, "Ge53": 0.1, "Ge45": 0.06, "Ge43": 0.06}}, {"eV": 0.53, "spin": "both", "filling": 1.0, "share_on_the_near_atoms": 0.55, "largest_shares": {"Ge53": 0.08, "Ge39": 0.08, "Ge38": 0.08, "Ge56": 0.05}}, {"eV": 0.87, "spin": "both", "filling": 1.0, "share_on_the_near_atoms": 0.5, "largest_shares": {"Ge39": 0.11, "Ge38": 0.11, "Ge47": 0.05, "Ge41": 0.05}}], "included_correction_for_periodic_images_eV": 0.64, "near_atoms_angstrom": {"Ge53": [-1.06, -1.04, 1.11], "Ge56": [1.04, 1.05, 1.13], "Ge39": [-1.16, 1.24, -1.07], "Ge38": [1.2, -1.25, -1.06], "Ge31": [-2.78, 0.05, -2.57], "Ge62": [-0.01, -2.7, 2.7], "Ge27": [2.8, -0.08, -2.6], "Ge43": [2.71, 2.72, 0.12], "Ge45": [-2.71, -2.75, 0.15], "Ge59": [2.73, 0.03, 2.74], "Ge64": [0.02, 2.72, 2.76], "Ge63": [-2.74, -0.09, 2.76], "Ge30": [0.12, -2.83, -2.7], "Ge32": [-0.08, 2.81, -2.73], "Ge47": [-2.79, 2.8, -0.02], "Ge41": [2.83, -2.81, -0.02], "Ge21": [-1.41, -1.41, -3.99]}}, "change of HSE06's formation energy in a cell of twice the area, eV": -0.02, "higher_forms_without_the_electronic_search": {"r²SCAN": [{"eV_higher": 1.07, "net_spin_moment_mu_B": 0}]}}], "HSE06's levels beyond that range, without the electronic search, eV": {"+2/+1": -0.52}, "charges_tried_and_not_held": {"r²SCAN": {"+4": "a hole lay in the stack's own filled states, wholly or in part", "+3": "a hole lay in the stack's own filled states, wholly or in part"}}, "agreement_of_the_functionals": {"formation_energies_of_one_sign": "6 of 6"}, "run_times": ["r²SCAN relaxation in our DFT code, 56 runs (192 to 193 atoms): 119 to 1,448 s each on 16 vCPUs (AMD EPYC, AMD EPYC 9755, Intel Xeon).", "search of the defect's forms with the learned potential PET-MAD, 2 runs (192 atoms): 144 to 177 s each on 16 vCPUs (AMD EPYC).", "r²SCAN single point with a search for lower states in our DFT code, 7 runs (192 to 193 atoms): 159 to 1,314 s each on 16 vCPUs (AMD EPYC, AMD EPYC 9755, Intel Xeon).", "r²SCAN rough single points on the proposed forms in our DFT code, 3 runs (192 atoms): 131 to 181 s each on 16 vCPUs (AMD EPYC, Intel Xeon).", "relaxations with a learned potential, and not DFT, 12 runs (192 atoms): 4 to 10 s each on one shared H100.", "HSE06 relaxation in our DFT code, 9 runs (192 to 193 atoms): 262 to 772 s each on 32 vCPUs (AMD EPYC, Intel Xeon).", "HSE06 single point with a search for lower states in our DFT code (193 atoms): 48 s on one H200.", "HSE06 single point with a search for lower states in our DFT code, 15 runs (192 atoms): 746 to 3,935 s each on 32 vCPUs (AMD EPYC, Intel Xeon).", "HISS single point with a search for lower states in our DFT code, 6 runs (192 atoms): 1,060 to 2,077 s each on 32 vCPUs (AMD EPYC, Intel Xeon).", "HISS single point with a search for lower states in our DFT code (193 atoms): 60 s on one H200.", "TASK single point with a search for lower states in our DFT code, 7 runs (192 to 193 atoms): 150 to 934 s each on 16 vCPUs (AMD EPYC, Intel Xeon, Intel Xeon 6975P-C).", "HSE06 relaxation in our DFT code (386 atoms): 55 s on one H200.", "HSE06 relaxation in our DFT code, 6 runs (385 atoms): 48 to 167 s each on one H100."]}